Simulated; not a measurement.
{"formula": "Al2AsP", "space_group": "I-42d", "property": "lattice thermal conductivity", "of": {"temperature_K": 600}, "method": {"name": "the phonons' Boltzmann equation with three-phonon, four-phonon and isotope scattering, and wave-like tunnelling between branches, on forces from r²SCAN", "program": "The DFT code, phono3py 4.13 and FourPhonon 1.3, with our own scripts for the force constants", "known_error": "In our test of r²SCAN near 300 K on 44 crystals that are bonded in three dimensions, it lay typically 13% above single crystals' measured values and 50% above polycrystals', and one in ten was off by a factor of 2."}, "notes": ["As and P are ordered here on sites with like surroundings, over which a real sample may mix them at random. The conductivity is the ordered model's. Scattering by disorder is left out, so the disordered alloy's may be several times lower, above all where it mixes unlike masses.", "The conductivity is a mean over directions, for the perfect lattice as it is at 0 K, whether or not that survives to this temperature.", "The force constants were fitted to the forces in 140 randomly displaced supercells, with Born charges found by perturbation theory with r²SCAN.", "The strongest bonds set the cubic forces' share, which says little of a loosely held atom.", "The carriers' medians are weighted by the heat that each mode carries, and that of the free path needn't be the product of the other two. These medians follow whichever modes still carry the heat, so more scattering can raise them.", "Branches are counted from the lowest at each wavevector.", "The phonons' mesh has 1,210 wavevectors, and a listed mode's share of the heat is that of all its equivalent wavevectors together. The modes nearest Γ also stand for the longer waves that the mesh misses, so their shares, and those of the lowest frequencies, depend on the mesh.", "Tunnelling between branches is in the conductivity, and is left out of the shares of the heat and of the medians.", "The grains' walls are taken to scatter every phonon. The values by axis within one grain have the bulk crystal's tunnelling.", "Wavevectors q are in the reciprocal axes of the conventional cell.", "The remaining notes are on the crystal's structure and ground state.", "The gap in r²SCAN is typically 20 to 30% too narrow, by our tests."], "structure": {"cell": {"a": 5.578, "c": 11.148}, "sites": [["Al", "8d", 0.2611, 0.25, 0.125], ["As", "4a", 0, 0, 0], ["P", "4b", 0, 0, 0.5]], "relaxed_in": "r²SCAN", "starting_structure": "a calculated one from the Alexandria database"}, "values": {"conductivity_W_per_m_K": 19, "conductivity_by_axis_W_per_m_K": {"a": 20, "b": 20, "c": 19}, "isotopically_pure_conductivity_W_per_m_K": 19, "conductivity_in_100_nm_grains_W_per_m_K": 8.5, "conductivity_by_axis_within_one_100_nm_grain_W_per_m_K": {"a": 8.7, "b": 8.7, "c": 8.2}, "frequency_below_which_heat_is_carried_in_100_nm_grains_cm-1": {"50%": 93, "90%": 190}, "percent_of_heat_by_the_lowest_three_branches_in_100_nm_grains": 62, "lattice_thermal_diffusivity_mm2_per_s": 11, "isochoric_heat_capacity_MJ_per_m3_K": 1.83, "heat_carriers": {"median_free_path_nm": 180, "median_speed_km_per_s": 3.6, "median_lifetime_ps": 45, "percent_of_heat_capacity_that_carries_half_the_heat": 0.9}, "frequency_below_which_heat_is_carried_cm-1": {"50%": 64, "90%": 151}, "percent_of_heat_by_frequency_cm-1": {"0 to 40": 23, "40 to 60": 23, "60 to 80": 18, "80 to 100": 14, "100 to 120": 5, "120 to 140": 5, "140 to 160": 3, "160 to 180": 3, "180 to 200": 2, "over 200": 4}, "percent_of_heat_by_branch": {"1": 33, "2": 27, "3": 21, "4": 2, "5": 3, "6": 3, "7 to 24": 11}, "modes_that_carry_the_most_heat": [{"branch": 3, "at": "q = (1/11, 0, 0)", "equivalent_wavevectors": 4, "frequency_cm-1": 35, "speed_km_per_s": 6.3, "lifetime_ps": 170, "percent_of_heat": 4.8}, {"branch": 3, "at": "q = (1/11, 0, 1/5)", "equivalent_wavevectors": 8, "frequency_cm-1": 56, "speed_km_per_s": 6.6, "lifetime_ps": 63, "percent_of_heat": 3.6}, {"branch": 1, "at": "q = (1/11, 0, 1/5)", "equivalent_wavevectors": 8, "frequency_cm-1": 26, "speed_km_per_s": 3.2, "lifetime_ps": 190, "percent_of_heat": 2.5}, {"branch": 1, "at": "q = (1/11, 0, 0)", "equivalent_wavevectors": 4, "frequency_cm-1": 23, "speed_km_per_s": 4.3, "lifetime_ps": 170, "percent_of_heat": 2.2}, {"branch": 2, "at": "q = (1/11, 0, 0)", "equivalent_wavevectors": 4, "frequency_cm-1": 24, "speed_km_per_s": 4.3, "lifetime_ps": 160, "percent_of_heat": 2.1}, {"branch": 2, "at": "q = (1/11, 0, 1/5)", "equivalent_wavevectors": 8, "frequency_cm-1": 37, "speed_km_per_s": 4.4, "lifetime_ps": 75, "percent_of_heat": 2.0}, {"branch": 3, "at": "q = (1/11, 1/11, 0)", "equivalent_wavevectors": 4, "frequency_cm-1": 53, "speed_km_per_s": 6.7, "lifetime_ps": 70, "percent_of_heat": 2.0}, {"branch": 1, "at": "q = (2/11, 1/11, 1/5)", "equivalent_wavevectors": 16, "frequency_cm-1": 47, "speed_km_per_s": 3.6, "lifetime_ps": 78, "percent_of_heat": 1.9}], "heat_capacity_weighted_anharmonic_linewidth_percent_of_frequency": 0.89, "cubic_forces_at_classical_thermal_displacements_percent_of_harmonic": 22, "four_phonon_percent_of_heat_carrying_phonons_scattering": 12, "tunnelling_percent_of_conductivity": 1}, "ground_state": {"method": "r²SCAN", "program": "dft", "energy_above_hull_meV_per_atom": 3, "magnetic_order": "none"}, "notes_on_the_results": {"notes": ["The conductivity would be 15% higher without four-phonon scattering, and unchanged in the relaxation-time approximation.", "Our own correction for the longest sound waves, which phono3py's mesh samples poorly, gives 12% of the conductivity.", "By the fitted force constants, the lowest optical mode at Γ is 121 cm⁻¹, moving the atoms mostly perpendicular to c, with 62% of its kinetic energy on As and 31% on Al; and the lowest mode of the waves that double the cell, at q = (1/2, 1/2, 0), is 89 cm⁻¹, with 65% of its kinetic energy on As and 28% on Al.", "A separate calculation of its harmonic spectrum, by frozen waves, found no imaginary mode at its own wavevectors."]}, "run_times": {"this_property": ["Drawing of randomly displaced supercells: 1 s on 4 vCPUs (AMD EPYC).", "r²SCAN single point, 54 runs: from 8 s (40 atoms, 2×2×2 k-mesh) to 20 s (40 atoms, 12 k-points) on 16 vCPUs, summing to 10 min.", "r²SCAN single point, 90 runs: from 10 s (24 atoms, 12 k-points) to 26 s (32 atoms, 12 k-points) on 4 vCPUs (AMD EPYC), summing to 27 min.", "r²SCAN DFPT permittivity and Born charges with their ground state (8 atoms, 5×5×5 k-mesh, 7×7×7 k-mesh for the density and further k-points of its own for the field's response): 25 s on 16 vCPUs (AMD EPYC).", "phono3py and FourPhonon, phonon Boltzmann transport with three-phonon scattering and randomly sampled four-phonon processes, after a fit of force constants to given forces (8 atoms, 1,210 three-phonon q-points): 2.6 min on 16 vCPUs (Intel Xeon).", "Together these used 5.4 vCPU-hours."]}}